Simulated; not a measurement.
{"formula": "PoCl", "space_group": "C2/m", "property": "Bader charges", "method": {"name": "r²SCAN+rVV10, with Bader's analysis of the density", "program": "our DFT code", "known_error": "In our tests on over 100 crystals, our DFT code's and VASP's mean charges of an element differed by 0.01 e in the median, and by about 0.3 e at most, in perchlorates, where our DFT code's match a calculation with all the electrons."}, "notes": ["Sites are numbered by element in the order of the structure's list, and are given only where an element's atoms differ by 0.05 e or more.", "A Bader charge is not an oxidation state: in a salt it's usually smaller, and in an alloy it also counts how the atoms share the space.", "Our own script averages the atoms' charges, and gives any maximum of the density on a bond between two like atoms of a non-metal or metalloid to those atoms.", "The values leave out spin–orbit coupling.", "The remaining notes are on the crystal's structure and ground state.", "Nearly all the compounds of Po from which the hull is built are copies of like elements' compounds, so a missing competing phase is likelier than usual.", "The ground state's two gaps alone don't show whether spin–orbit coupling has inverted the bands.", "Without spin–orbit coupling, the gap in r²SCAN+rVV10 of a compound of Pb, Bi or Po can be far wider than the real one, as it is in PbTe and Bi₂Te₃."], "structure": {"cell": {"a": 13.65, "b": 4.249, "c": 10.244, "beta": 124.6}, "sites": [["Po", "4i", 0.0702, 0, 0.345], ["Po", "4i", 0.2994, 0, 0.7124], ["Cl", "4i", 0.1084, 0, 0.9453], ["Cl", "4i", 0.363, 0, 0.3198]], "relaxed_in": "r²SCAN+rVV10", "starting_structure": "a guess, made by putting other elements into another crystal's structure, with its cell estimated from like compounds, by learned potentials and a fit to DFT's volumes"}, "values": {"mean_charges_e": {"Po": 0.59, "Cl": -0.59}, "charges_of_unlike_sites_e": {"Po1": 0.67, "Po2": 0.51, "Cl1": -0.54, "Cl2": -0.64}, "mean_basin_volumes_Å3": {"Po": 31.2, "Cl": 29.9}}, "ground_state": {"method": "r²SCAN+rVV10", "program": "our DFT code", "energy_above_hull_meV_per_atom": 19, "magnetic_order": "none"}, "run_times": {"this_property": ["Our DFT code, r²SCAN+rVV10 single point with Bader charges (8 atoms, 180 k-points): 71 s on 4 vCPUs (Intel Xeon)."]}}